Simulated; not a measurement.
{"formula": "MnUSe3", "space_group": "Cmcm", "property": "refractive index and optical absorption", "method": {"name": "r²SCAN by independent particles, moved to HSE06's gap, without excitons, local fields, phonons or spin–orbit coupling", "program": "dft", "known_error": "In our test on PbTe, whose gap spin–orbit coupling nearly closes, this method falsely made it a solar cell of 28% efficiency."}, "notes": ["Spin–orbit coupling, which is left out, splits a partly filled f shell, and may change the gap and this spectrum markedly.", "HSE06 can hold up moments and open a false gap in a compound that is really a metal, as many with one d electron or a mixed valence are.", "The onsets share the error of HSE06's gap. We have no test on such magnets, and in our tests on four magnetic dioxides of actinides HSE06 missed the measured gap by 0.3 eV on average.", "The remaining notes are on the crystal's structure and ground state.", "A partly filled 5f shell has several states in r²SCAN, and a calculation can end in one that is up to 0.1 eV per atom above the lowest, with another gap and another ranking of the magnetic orders.", "The ground state's moments on uranium are the spins alone, without the orbital moments that spin–orbit coupling brings. The real moments on uranium, and their order, may be quite different, or they may vanish.", "r²SCAN puts the filled 5f levels of uranium too high and the empty ones too low, so the real gap may be much wider than r²SCAN's.", "The ground state's two gaps alone don't show whether spin–orbit coupling has inverted the bands.", "With spin–orbit coupling a gap in r²SCAN is usually too narrow, unless the bands are inverted, so it needn't be nearer the real one than the gap without.", "r²SCAN can choose the wrong magnetic order, or give one to a crystal that really has none."], "caution": "Some of these results are doubtful; see the notes after them.", "values": {"refractive_index_at_long_wavelengths": 3.31, "electronic_permittivity": 11.0, "refractive_index_at_589_nm": 3.33, "refractive_index_at_589_nm_by_polarisation": {"along a": 2.99, "along b": 3.31, "along c": 3.68}, "birefringence_at_long_wavelengths": 0.282, "birefringence_at_589_nm": 0.688, "abbe_number": null, "onset_of_direct_absorption_at_1_per_μm_eV": 1.47, "onset_above_band_gap_eV": 0.34, "onset_of_direct_absorption_at_10_per_μm_eV": 1.62, "direct_absorption_at_589_nm_per_μm": 21, "efficiency_of_an_ideal_solar_cell_0.5_μm_thick_by_direct_absorption_percent": 22.8}, "structure": {"cell": {"a": 3.937, "b": 12.617, "c": 9.317}, "sites": [["Mn", "4a", 0, 0, 0], ["U", "4c", 0, 0.2484, 0.25], ["Se", "4c", 0, 0.913, 0.25], ["Se", "8f", 0, 0.3564, 0.5605]], "relaxed_in": "r²SCAN", "starting_structure": "a measured one from the Crystallography Open Database"}, "ground_state": {"method": "r²SCAN", "program": "dft", "energy_above_hull_meV_per_atom": 7, "magnetic_order": "antiferromagnetic", "kind_of_order_is_decided_in_this_method": false}, "notes_on_the_results": {"notes": ["Spin–orbit coupling takes much of r²SCAN's gap, so this spectrum, which lacks it, may be far from the real one.", "Every transition is moved up by 0.83 eV, which makes the least direct gap 1.47 eV, as in HSE06. The band gap in HSE06 is 1.13 eV, and without phonons nothing is absorbed between the two.", "The transition across r²SCAN's least direct gap, at Γ, is weak: its Kane energy 2|p|²/m is 0.15 eV, as a mean over polarisations (0.46 along a, 0.00 along b and 0.00 along c). The first transition at that point whose mean Kane energy is 1 eV or more lies 2.57 eV higher.", "The polarisations' onsets lie close together: their spread, from where one reaches 1 per μm to where all do, is 0.02 eV.", "Up to 8 eV, the mean ε₂, smoothed, has peaks of 9.6 at 1.8 eV and 9.7 at 5.8 eV.", "Light of 589 nm lies above the direct gap, so the index there is the real part of a complex one, which we haven't tested and which can change fast with the wavelength. The mean index doesn't rise from 656 nm to 486, where it is 3.34 and 3.08, so it has no Abbe number.", "Sunlight (AM1.5G) offers 43.4 mA/cm² above the band gap of 1.13 eV, of which a film 500 nm thick on a mirror, with no reflection at its front, absorbs 29.9 by direct transitions. With only the radiative loss of a perfect absorber with that gap, a film's efficiency would be 22.8%. With so indirect a gap a real film also absorbs with a phonon's help, as silicon does, and could be far more efficient. That is as uncertain as the absorption near the edge.", "The shift exceeds the gap that it corrects, so the strength of the absorption near the edge is uncertain. Where that absorption is strong, the index is uncertain too, even at long wavelengths. In a magnet one shift for all transitions is crude, and those within an ion's own shell, which colour many such crystals, are missing. Its magnetic order, with its orbitals, has less symmetry than the given structure, and so adds to any difference between polarisations. Domains, or warmth, would average that part out. With uranium, spin–orbit coupling could lower the edge by anything from almost nothing to about 1.2 eV, depending on which states form it. If p, d or f levels of uranium form a band edge, spin–orbit coupling mixes them, which can brighten a weak or forbidden transition, though not one that parity forbids. r²SCAN misplaces the f levels of uranium, so the transitions from or to them are unreliable.", "The remaining notes are on the crystal's structure and ground state.", "The magnetic order is undecided, since the lowest states are too close to rank with confidence.", "The gap depends on the order: in r²SCAN and on the same k-points, another state, with a net moment of 2.0 μB per formula unit, has a gap that is 0.08 eV narrower."]}, "run_times": {"this_property": ["HSE06 single point with band energies, 2 runs (10 atoms, 48 k-points, bands at 2 k-points, spin-polarised): 4.5 to 5.7 min each on 16 vCPUs (AMD EPYC).", "PBEsol+U single point, 2 runs (10 atoms, 12 k-points, spin-polarised): 27 to 30 s each on 4 vCPUs (Intel Xeon).", "PBEsol+U search for the lowest filling of the orbitals (10 atoms, 12 k-points, spin-polarised, light settings): 1.8 min on 4 vCPUs (AMD EPYC 9R45).", "r²SCAN single point with independent-particle optics, 2 runs (10 atoms, 160 k-points, spin-polarised): 6.2 min (1 k-point for the optics, 50 empty bands) and 32 min (78 empty bands) on 16 vCPUs (AMD EPYC).", "Together these used 13 vCPU-hours."]}}